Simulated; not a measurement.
{"formula": "Ba2TbReO6", "space_group": "Fm-3m", "property": "altermagnetism and spin splitting", "method": {"name": "r²SCAN", "program": "our DFT code", "known_error": "Its classing of a given order agreed with a second analysis for all 137 antiferromagnets in our tests, so it is as sure as the calculated order and structure."}, "notes": ["These values belong to the calculated collinear order, which may well not be the real one, and another order would have others.", "In the calculated order, spins are opposed in half of the Re–Re pairs at 5.94 Å and in all at 8.40 Å. The real crystal's pattern can be another.", "The class leaves out the moments of the 4f electrons that are held in the core, and so holds only while those have no order of their own.", "The values leave out spin–orbit coupling.", "The remaining notes are on the crystal's structure and ground state.", "Tb is calculated as trivalent, with its 4f electrons held in the core, so their moment and levels are left out. Its PAW file is pslibrary's, regenerated with an added f projector that was set by agreement with VASP.", "Without a U, r²SCAN can turn an insulating oxide or halide with moments into a metal.", "The ground state's values with spin–orbit coupling are our DFT code's without it, plus the changes that VASP finds in r²SCAN, since our DFT code can't add it with our PAW files that hold 4f electrons in the core.", "The magnetic orders were compared without spin–orbit coupling, which is strong on Re, and can change which is lowest.", "r²SCAN can give a metal moments that are too large, or that the real one lacks, and can choose the wrong order."], "caution": "The crystal's structure or ground state is in some doubt; see the notes after the results.", "structure": {"cell": {"a": 8.405}, "sites": [["Ba", "8c", 0.25, 0.25, 0.25], ["Tb", "4a", 0, 0, 0], ["Re", "4b", 0.5, 0.5, 0.5], ["O", "24e", 0.2665, 0, 0]], "relaxed_in": "r²SCAN", "starting_structure": "a calculated one from the Open Quantum Materials Database"}, "values": {"is_altermagnet_without_4f_moments": false, "largest_spin_moment_within_a_sphere_without_4f_moments_μB": 0.86}, "ground_state": {"method": "r²SCAN", "program": "our DFT code", "energy_above_hull_meV_per_atom": 0, "magnetic_order_without_4f_moments": "antiferromagnetic"}, "notes_on_the_results": {"notes": ["It isn't an altermagnet, since a translation takes one spin's atoms to the other's, which makes the two spins' bands the same at every k-point. None of the orders that were searched is one.", "The remaining notes are on the crystal's structure and ground state.", "The Re ions lie on a symmetry axis and, by a rough count from the net moment, may have their d level partly filled. Uniform strains that split it led to no clearly lower state, but no run started from a Jahn–Teller distortion that alternates from ion to ion. So r²SCAN could have missed a gap that needs such a distortion, or an order of the orbitals or charges.", "Spin–orbit coupling takes the ground state's density of states at the Fermi level from 0.41 to 0.29 per eV per atom."]}}